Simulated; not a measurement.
{"formula": "Fe3Co", "space_group": "P2/m", "property": "magnetocrystalline anisotropy and orbital moments", "method": {"name": "r²SCAN with spin–orbit coupling, in the projected form, by second variation, summed by tetrahedra, without the spins' canting", "program": "dft", "known_error": "On 20 ferromagnetic metals in our tests, given their measured structures and orders, it had the measured easy direction for 16 and the anisotropy constant within a factor of two for 10, but another order can reverse its sign. r²SCAN has no unique form for spins that can tilt. On 60 random magnets with small cells, in the DFT code but with smearing, older PAW data and coarser k-meshes, the spin–orbit part in its multicollinear form, which we trust less, differed from the projected form's by a median of 21%, and had the other sign for 6."}, "notes": ["The anisotropy field is 2K/M, the magnetic hardness is √(K/μ₀M²), and the bound on the energy product is for a coercivity as large as that field.", "The anisotropy is for 0 K, and includes the dipolar energy. We haven't tested the orbital moments against measurements.", "An element's sites are numbered as they come in the structure.", "The remaining notes are on the crystal's structure and ground state.", "r²SCAN puts the magnetic metals Cr, Fe and Co too low in energy beside many of their compounds, so one that has been made can seem unstable, most of all where that element is among its competing phases.", "r²SCAN can give a metal moments that are too large, or that the real one lacks, and can choose the wrong order."], "caution": "The crystal's structure or ground state is in some doubt; see the notes after the results.", "structure": {"cell": {"a": 2.473, "b": 4.007, "c": 4.708, "beta": 100.41}, "sites": [["Fe", "1a", 0, 0, 0], ["Fe", "2n", 0.2592, 0.5, 0.7492], ["Co", "1g", 0.5, 0, 0.5]], "relaxed_in": "r²SCAN", "starting_structure": "a calculated one from the Alexandria database"}, "values": {"anisotropy_constant_MJ_per_m3": 0.049, "anisotropy_energy_meV_per_magnetic_atom": 0.0035, "easy_axis": "b", "hard_axis": "[1 0 −0.18]", "direction_is_clear_of_the_k_point_error": true, "anisotropy_field_T": 0.049, "magnetic_hardness_parameter": 0.1, "bound_on_the_energy_product_kJ_per_m3": 95, "spin_magnetisation_T": 2.5, "orbital_moments_μB": {"spins along b": {"Fe1": 0.053, "Fe2": 0.05, "Co": 0.076}, "spins along [0.93 0 1]": {"Fe1": 0.052, "Fe2": 0.051, "Co": 0.076}}}, "measured": ["Measured on Fe3Co (phase not stated): saturation magnetisation 2.504 T (298 K)."], "ground_state": {"method": "r²SCAN", "program": "dft", "energy_above_hull_meV_per_atom": 29, "magnetic_order": "ferromagnetic"}, "notes_on_the_results": {"notes": ["Spin–orbit coupling is added to the collinear state by second variation. In r²SCAN the spin moments within atomic spheres are Fe1 2.80, Fe2 2.80, Co 2.00 μB. The magnetic atoms are taken to be those of Fe1, Fe2 and Co.", "The easiest direction is b. Spins along [0.93 0 1] cost 0.0035 meV per magnetic atom more, and along [1 0 −0.18], the hardest, 0.0086. The barrier between the first two is K = 0.049 MJ/m³, to within about 0.018 from the k-points and how they are summed.", "In meV per magnetic atom, the energy along [0.93 0 1] less that along b is made of +0.0044 from spin–orbit coupling in second variation with smearing, −0.0006 from removing the smearing and −0.0003 from the dipolar fields between the atoms (without a sample's shape). Half the change in each element's spin–orbit energy is Fe +0.0023, Co +0.0022. That splits what two elements cause together equally between them, and would add up to the first part if second order were exact.", "Orbital moments are means over a site's atoms, projected on orthogonalised (Löwdin) atomic orbitals, in second variation, and positive where parallel to the atom's spin.", "The dipolar part is summed over the spin density of the run without spin–orbit coupling. It leaves out each atom's field on itself, taking an atom to be all the points that lie nearest to it.", "In its projected form, r²SCAN sees the spin density only along the direction that is being tested, so a tilt of the spins away from that direction has no exchange field. Symmetry lets the spins cant when they lie along some of these directions. The projected form leaves out the energy of that canting, which can exceed the whole anisotropy, and reverse its sign.", "The finest k-mesh has 7,168 points. The directions' energies are summed on it by tetrahedra, which have no smearing but converge more slowly with the k-mesh. The density, the spin and orbital moments and the elements' shares have a Gaussian smearing of 0.1 eV. The PAW data and the cutoff, of 561 eV, are the defaults of the DFT code.", "The remaining notes are on the crystal's structure and ground state.", "Another structure of this formula, one from the Materials Project in space group P4/mmm, lies 24 meV per atom below the crystal."]}, "run_times": {"this_property": ["r²SCAN single point (4 atoms, 896 k-points, spin-polarised): 32 s on 4 vCPUs (Intel Xeon).", "NumPy and SciPy, dipolar sum over the spin density: 2 s on 4 vCPUs (Intel Xeon).", "r²SCAN single point with force-theorem magnetic anisotropy, continued from the converged state (4 atoms, 896 k-points, 7,168-point k-mesh for the non-self-consistent bands, spin-polarised): 8.5 min on 4 vCPUs (Intel Xeon).", "Together these used 36 vCPU-minutes."]}}